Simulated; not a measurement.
{"formula": "SrPd5Sb2", "space_group": "Immm", "property": "relaxed structure and formation energy", "method": {"name": "r²SCAN", "program": "dft", "known_error": "On compounds other than oxides and halides in our tests, it missed measured formation enthalpies by 0.06 eV per atom and volumes by 1.6% on average. Its competing phases and elements may have used any of our builds. Put on one zero, their energies agreed within 0.13 meV per atom in nine of ten, but about one magnetic run in fifty ended in another state."}, "notes": ["A learned potential took the relaxation's first steps, and DFT finished it. No distortion of lower symmetry was looked for, except any that an order of spins or orbitals brings, so the crystal may be unstable against one.", "The values with spin–orbit coupling rest on a further run, with no atom moved. All the others leave it out.", "The hull is built from a list of measured and predicted phases of these elements, in the same method. Most of those were relaxed by a learned potential and then loosely by DFT, which in a few left the potential's cell as it was.", "In our tests the cohesive energies of 22 transition metals missed by 0.4 eV per atom on average, and a compound carries its elements' errors in proportion.", "The states at the Fermi level are averaged over about 0.1 eV.", "A label such as Pd1 counts that element's sites, in the structure's order.", "The formation energy is relative to fcc Sr (ferromagnetic in r²SCAN, unlike the real metal; the moments lower that metal by about 8 meV per Sr atom), fcc Pd (ferromagnetic in r²SCAN, unlike the real metal; the moments lower that metal by about 10 meV per Pd atom) and rhombohedral Sb.", "Our list of phases has no other structure of this formula, so none was compared."], "values": {"formation_energy_eV_per_atom": -0.582, "energy_above_hull_meV_per_atom": 67, "cohesive_energy_eV_per_atom": 4.0, "band_gap_eV": 0.0, "states_at_fermi_level_per_eV_per_atom": 0.53, "unenhanced_sommerfeld_coefficient_mJ_per_K2_per_mol_of_atoms": 1.24, "density_g_per_cm3": 8.88, "volume_Å3_per_atom": 20.18, "magnetic_order": "none", "formation_energy_with_spin_orbit_eV_per_atom": -0.576, "band_gap_with_spin_orbit_eV": 0.0, "states_at_fermi_level_with_spin_orbit_per_eV_per_atom": 0.52, "dimensions_of_bonding": 3, "is_polar": false, "nearest_neighbours_Å": {"Pd–Sb": 2.58, "Sr–Sb": 3.4}, "neighbours": {"Sr": "4 Sb at 3.40 Å and 10 Pd (8 at 3.43 and 2 at 3.67 Å)", "Pd1": "2 Sb at 2.58 Å (180° apart), 8 Pd at 2.90 Å and 2 Sr at 3.67 Å", "Pd2": "3 Sb (1 at 2.59 and 2 at 2.75 Å), 6 Pd at 2.77 to 3.26 Å and 2 Sr at 3.43 Å", "Sb": "7 Pd (1 at 2.58, 2 at 2.59 and 4 at 2.75 Å) and 2 Sr at 3.40 Å"}, "lowest_mixture_of_other_formulas": [{"formula": "Sr2Pd9Sb3", "space_group": "Cmcm", "share_of_atoms": 0.618, "formation_energy_eV_per_atom": -0.657, "structure_is_by_analogy": true}, {"formula": "SrPd3Sb2", "space_group": "C2/m", "share_of_atoms": 0.221, "formation_energy_eV_per_atom": -0.769, "structure_is_from": "Alexandria"}, {"formula": "Pd8Sb3", "space_group": "R-3c", "share_of_atoms": 0.162, "formation_energy_eV_per_atom": -0.45, "structure_is_from": "the Materials Project"}], "energy_above_that_mixture_meV_per_atom": 67}, "structure": {"cell": {"a": 4.182, "b": 7.343, "c": 10.516}, "sites": [["Sr", "2a", 0, 0, 0], ["Pd", "2d", 0.5, 0, 0.5], ["Pd", "8l", 0, 0.1885, 0.3611], ["Sb", "4j", 0.5, 0, 0.2548]], "relaxed_in": "r²SCAN", "before_relaxation": {"source": "a calculated one from the Alexandria database", "space_group": "Immm", "cell": {"a": 4.192, "b": 7.439, "c": 10.582}, "sites": [["Sr", "2a", 0, 0, 0], ["Pd", "2d", 0.5, 0, 0.5], ["Pd", "8l", 0, 0.1898, 0.3605], ["Sb", "4j", 0.5, 0, 0.2546]]}}, "notes_on_the_results": {"notes": ["No lower state came from starting with parallel spins."]}, "run_times": {"relaxation_and_ground_state": ["The learned potential PET-MAD, first guess at the structure, which DFT may not use (8 atoms): 14 s on 4 vCPUs (AMD EPYC).", "r²SCAN single point, 5 runs (8 atoms): from 13 s (288 k-points, light settings) to 22 s (540 k-points) on 4 vCPUs (AMD EPYC), summing to 88 s.", "r²SCAN relaxation, 2 runs (8 atoms): 10 s (288 k-points, 5 steps) and 15 s (540 k-points, 4 steps) on 16 vCPUs (AMD EPYC).", "r²SCAN single point with band energies (8 atoms, 288 k-points, bands at 244 k-points): 12 s on 16 vCPUs (AMD EPYC).", "r²SCAN single point with density of states (8 atoms, 135 k-points, 1,080-point k-mesh for the density of states): 10 s on 16 vCPUs (AMD EPYC).", "r²SCAN+SOC single point with density of states (8 atoms, 135 k-points, 1,080-point k-mesh for the density of states): 29 s on 16 vCPUs (AMD EPYC).", "Together these used 27 vCPU-minutes."]}}